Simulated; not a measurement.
{"series": "Zr adatoms on faces of Fe", "what_changes": "the face", "about": "These values are gathered from the members' own records, and the series may have further members that aren't given here. A pair of members is compared in the methods that have both. The methods disagree on it if two put it in opposite orders, each by more than any stated margin, and it's otherwise too close to tell if one is within that margin. Signs are counted likewise. A percentage is null where the mean size is within the margin. Agreement between methods doesn't show that they're right.", "quantities": [{"quantity": "adsorption energy, in eV", "methods_and_checks": ["Plane-wave PAW in the DFT code. Sites and paths were searched on a learned potential that was corrected to each member's first method, and were converged in every semilocal one, while any hybrid's values are single points. An adsorption energy is from the clean slab and the free atom, and is negative where the atom binds. Against 26 measured adsorption energies of metal atoms, nearly all on metals, r²SCAN+rVV10's median error is 26% (0.53 eV; always guessing the measured median gives 15%), and it binds too strongly in 21. That misses our mark of 10%."], "members": [{"member": "Fe(100)", "note": "Its own record lists a doubt.", "RPBE": -5.535, "r²SCAN+rVV10": -5.416}, {"member": "Fe(110)", "RPBE": -6.038, "r²SCAN+rVV10": -6.321}], "agreement": {"margin": 0.02, "r²SCAN+rVV10 against RPBE": {"on_each_member's_sign": {"agree": 2, "disagree": 0}, "on_each_pair's_order": {"agree": 1, "disagree": 0}, "mean_difference": -0.082, "mean_absolute_difference_as_percent_of_the_mean_size": 3.5, "mean_absolute_difference_in_changes_between_members_as_percent_of_their_mean_size": 79.9}}}]}